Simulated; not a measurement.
{"formula": "Ti3NiIr2In2Al", "space_group": "Amm2", "property": "Mössbauer parameters", "of": {"nucleus": "193Ir"}, "method": {"name": "r²SCAN", "program": "dft", "known_error": "These runs use's own PAW data, which differ from the ground state's."}, "notes": ["Spin–orbit coupling is left out, which can move the gradients at and beside Ir and In. In our tests it moved some heavy elements' by next to nothing, and Bi's in Bi₂Se₃ by over half."], "values": {"sites": {"Ir": {"isomer_shift_mm_per_s": 1.14, "quadrupole_splitting_mm_per_s": 3.92, "Vzz_1e21_V_per_m2": 24.1, "asymmetry": 0.57, "Vzz_axis": "along a"}}}, "structure": {"cell": {"a": 3.07, "b": 12.691, "c": 7.346}, "sites": [["Ti", "2a", 0, 0, 0], ["Ti", "4d", 0, 0.192, 0.3945], ["Ni", "2a", 0, 0, 0.5668], ["Ir", "4e", 0.5, 0.1623, 0.1055], ["In", "4e", 0.5, 0.1318, 0.7298], ["Al", "2b", 0.5, 0, 0.3234]], "relaxed_in": "r²SCAN", "starting_structure": "a calculated one from the Open Quantum Materials Database"}, "ground_state": {"method": "r²SCAN", "program": "dft", "energy_above_hull_meV_per_atom": 31, "magnetic_order": "none"}, "notes_on_the_results": {"notes": ["The parameters are for atoms at rest. Velocities are for the γ ray of 73 keV. The splitting has the sign of eQVzz, for the ground level's tabulated quadrupole moment Q of +751 mb (Stone, IAEA, INDC(NDS)-0833, 2021).", "By Löwdin's projections in the DFT code, Ir's d orbitals hold 8.01 electrons, and dxy + dx²−y² − (dxz + dyz)/2 − dz² is +0.11, with z along the axis of Vzz. These counts move charge from anions to cations, so they compare only between sites with like neighbours, and to about 0.03 electron. A positive imbalance makes Vzz more positive, but uneven p orbitals, which aren't counted, often outweigh it.", "The isomer shift is against Ir metal, from the density at the nucleus by a straight line that is fitted to the measured shifts of 7 sites. So few sites make the known error itself unsure, and five of them are complex ions, which we calculated in salts of our own choice."]}, "run_times": {"this_property": ["r²SCAN single point with electric field gradients (9 atoms, 2,880 k-points): 2.1 min on 4 vCPUs (Intel Xeon).", "r²SCAN single point with electric field gradients on a coarser k-mesh as a check (9 atoms, 1,344 k-points): 77 s on 4 vCPUs (Intel Xeon).", "r²SCAN single point (9 atoms, 624 k-points): 50 s on 4 vCPUs (AMD EPYC).", "Together these used 17 vCPU-minutes."]}}